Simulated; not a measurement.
{"formula": "CsTlMnCl4", "space_group": "P2_1/m", "property": "altermagnetism and spin splitting", "method": {"name": "r²SCAN+U+rVV10 (U = 1.7 eV on Mn)", "program": "dft", "known_error": "Its classing of a given order agreed with a second analysis for all 137 antiferromagnets in our tests, so it is as sure as the calculated order and structure."}, "notes": ["These values belong to the calculated collinear order, which may well not be the real one, and another order would have others.", "The values leave out spin–orbit coupling.", "The remaining notes are on the crystal's structure and ground state.", "In our tests on five chlorides and bromides, the gap in r²SCAN with a U was up to 1.5 eV too narrow.", "With spin–orbit coupling a gap in r²SCAN+U+rVV10 is usually too narrow, so it needn't be nearer the real one than the gap without.", "r²SCAN+U+rVV10 can choose the wrong magnetic order, or give one to a crystal that really has none."], "structure": {"cell": {"a": 6.428, "b": 7.179, "c": 10.125, "beta": 113.59}, "sites": [["Cs", "2e", 0.1493, 0.25, 0.4047], ["Tl", "2e", 0.3248, 0.25, 0.984], ["Mn", "2e", 0.6788, 0.25, 0.788], ["Cl", "2e", 0.8804, 0.25, 0.0423], ["Cl", "2e", 0.9081, 0.25, 0.6586], ["Cl", "4f", 0.556, 0.4858, 0.2715]], "relaxed_in": "r²SCAN+U+rVV10 (U = 1.7 eV on Mn)", "starting_structure": "a calculated one from the Alexandria database"}, "values": {"is_altermagnet": false, "largest_spin_moment_within_a_sphere_μB": 4.28}, "ground_state": {"method": "r²SCAN+U+rVV10", "program": "dft", "energy_above_hull_meV_per_atom": 54, "magnetic_order": "antiferromagnetic"}, "notes_on_the_results": {"notes": ["In the calculated order, spins are opposed in all of the Mn–Mn pairs at 5.85 Å and in half at 6.43 Å. The real crystal's pattern can be another.", "It isn't an altermagnet, since an inversion takes one spin's atoms to the other's, which makes the two spins' bands the same at every k-point. None of the orders that were searched is one."]}}